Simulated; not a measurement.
{"formula": "BeAl2O4", "space_group": "Pnma", "property": "the bulk modulus, at the volume where the RPA's energy is least", "method": {"name": "the RPA on the bulk modulus, starting from the crystal as relaxed in r²SCAN", "program": "VASP 6.6.1; our DFT code", "by_quantity": ["bulk modulus: RPA"], "in_general": "Exact exchange plus correlation in the random-phase approximation (RPA), on r²SCAN's orbitals, at five volumes, without vibrations. The ground state's own method gives the curve's shape. Against measurements listed by Goldzak et al. (2022) and Levämäki et al. (2014), it missed on average by 2% for seven simple insulators, 4% for ten nonmagnetic transition metals and 7% for five soft metals. r²SCAN missed by 3, 8 and 6%. VASP gives the exchange and correlation energies, or our DFT code for a soft metal, and in a check the other repeats them. Our own scripts choose the cells, combine and extrapolate the runs, and fit the curve.", "caveats": ["The correlation of the outer core of aluminium is left out. In our earlier tests, on PBE's orbitals, that left the volume too large by 0.7% in AlP, 1.1% in AlN and 2.5% in AlAs, and the error allows for it.", "The error is judged from the energies' scatter and their changes with the settings, and from the error of the volume, on which a modulus depends steeply. It leaves out the RPA's own error."]}, "notes": ["VASP calculated the energy by the RPA, with exact exchange, on r²SCAN's orbitals, at 6.65, 7.35, 8.13, 8.98 and 9.93 Å³ per atom. The cell's shape changes as it does under a slight pressure in r²SCAN. At each volume, r²SCAN relaxed the atoms.", "The correlation of the outer core of aluminium is left out. In our earlier tests, on PBE's orbitals, that left the volume too large by 0.7% in AlP, 1.1% in AlN and 2.5% in AlAs, and the error allows for it.", "The error is judged from the energies' scatter and their changes with the settings, and from the error of the volume, on which a modulus depends steeply. It leaves out the RPA's own error. The calculations went as far as 18 k-points."], "values": {"bulk_modulus_by_the_RPA_in_GPa": 239}, "structure": {"cell": {"a": 9.403, "b": 5.473, "c": 4.422}, "sites": [["Be", "4c", 0.0925, 0.25, 0.4328], ["Al", "4a", 0, 0, 0], ["Al", "4c", 0.2726, 0.25, 0.9949], ["O", "4c", 0.0903, 0.25, 0.7868], ["O", "4c", 0.4333, 0.25, 0.241], ["O", "8d", 0.1632, 0.0157, 0.2568]], "relaxed_in": "r²SCAN", "starting_structure": "a measured one from the Crystallography Open Database"}, "notes_on_the_results": {"notes": ["Bulk modulus by the RPA: 239 ± 13 GPa, at zero pressure and without vibrations. That is at 8.21 Å³ per atom, where its energy is least.", "From the same cells r²SCAN gives 236 GPa, at its own 8.13 Å³ per atom, and 227 at the RPA's volume. The two methods' own moduli differ by no more than the error, so this doesn't settle which is the larger.", "At those volumes the RPA's energy lies 309, 76, 0, 44 and 191 meV per atom above the lowest of them, and r²SCAN's figures are 271, 64, 0, 56 and 210.", "r²SCAN's curve is scaled and tilted to fit the RPA's energies, which scatter about it by 1.9 meV per atom. The symmetry is kept, so nothing here tests whether the crystal is stable."], "on_the_method": {"uncertainty_of_the_calculation": {"bulk modulus": "12 GPa"}}}, "run_times": {"this_calculation": ["Our DFT code, r²SCAN relaxation in a fixed cell, 8 runs (28 atoms, 180 k-points): from 20 s (6 steps) to 62 s (5 steps) on 16 vCPUs, summing to 5.0 min."]}}